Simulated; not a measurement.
{"formula": "W3MoTe2Se6", "space_group": "P3m1", "property": "Bader charges", "method": {"name": "r²SCAN+rVV10, with Bader's analysis of the density", "program": "our DFT code", "known_error": "In our tests on over 100 crystals, our DFT code's and VASP's mean charges of an element differed by 0.01 e in the median, and by about 0.3 e at most, in perchlorates, where our DFT code's match a calculation with all the electrons."}, "notes": ["Sites are numbered by element in the order of the structure's list, and are given only where an element's atoms differ by 0.05 e or more.", "A Bader charge is not an oxidation state: in a salt it's usually smaller, and in an alloy it also counts how the atoms share the space.", "Our own script averages the atoms' charges, and gives any maximum of the density on a bond between two like atoms of a non-metal or metalloid to those atoms.", "The values leave out spin–orbit coupling.", "The remaining notes are on the crystal's structure and ground state.", "Without spin–orbit coupling, a narrow gap in r²SCAN+rVV10 of a compound of Sb, Te, Hg or Tl can be too wide as well as too narrow.", "With spin–orbit coupling a gap in r²SCAN+rVV10 is usually too narrow, so it needn't be nearer the real one than the gap without."], "caution": "The crystal's structure or ground state is in some doubt; see the notes after the results.", "structure": {"cell": {"a": 3.357, "c": 26.826}, "sites": [["W", "1a", 0, 0, 0], ["W", "1a", 0, 0, 0.4993], ["W", "1b", "1/3", "2/3", 0.7425], ["Mo", "1b", "1/3", "2/3", 0.2566], ["Te", "1b", "1/3", "2/3", 0.0699], ["Te", "1b", "1/3", "2/3", 0.9301], ["Se", "1a", 0, 0, 0.1954], ["Se", "1a", 0, 0, 0.3177], ["Se", "1a", 0, 0, 0.6812], ["Se", "1a", 0, 0, 0.8039], ["Se", "1b", "1/3", "2/3", 0.438], ["Se", "1b", "1/3", "2/3", 0.5607]], "relaxed_in": "r²SCAN+rVV10", "starting_structure": "a calculated one from the Alexandria database"}, "values": {"mean_charges_e": {"W": 1.02, "Mo": 1.08, "Te": -0.32, "Se": -0.58}, "charges_of_unlike_sites_e": {"W1": 0.67, "W2": 1.19, "W3": 1.19, "Se1": -0.55, "Se2": -0.54, "Se3": -0.59, "Se4": -0.61, "Se5": -0.59, "Se6": -0.6}, "mean_basin_volumes_Å3": {"W": 15.0, "Mo": 14.1, "Te": 27.7, "Se": 24.6}}, "ground_state": {"method": "r²SCAN+rVV10", "program": "our DFT code", "energy_above_hull_meV_per_atom": 45, "magnetic_order": "none"}, "repeats": [{"of": "Bader's analysis", "report": ["The program critic2 divided VASP's r²SCAN+rVV10 density of our DFT code's structure among the atoms by Bader's method.", "Bader charges, in e, as each element's mean: W +0.98, Mo +1.05, Te −0.30 and Se −0.57.", "Where an element's atoms differ, their charges by site are: W1 +0.63, W2 +1.16, W3 +1.15, Se1 −0.54, Se2 −0.53, Se3 −0.58, Se4 −0.59, Se5 −0.58 and Se6 −0.58."]}], "notes_on_the_results": {"notes": ["The remaining notes are on the crystal's structure and ground state.", "Another structure of this formula, one from the Materials Project in space group P-6m2, lies 20 meV per atom below the crystal."]}, "run_times": {"this_property": ["Our DFT code, r²SCAN+rVV10 single point with Bader charges (12 atoms, 225 k-points): 72 s on 4 vCPUs (AMD EPYC)."]}}